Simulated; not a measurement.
{"formula": "CaScAs", "space_group": "I4/mmm", "property": "plasma frequency and Fermi velocity", "method": {"name": "r²SCAN", "program": "The DFT code and BoltzTraP2 26.3.1", "known_error": "In our tests on 28 metals, its plasma frequencies missed the measured ones by 13% in the median and were mostly too high, most of all in the magnets Fe and FeSn, at 1.7 and 2.6 times the measured."}, "notes": ["BoltzTraP2 interpolated the bands from 161 irreducible k-points. The sums over the Fermi surface are at 300 K, without spin–orbit coupling. The plasma frequency is Drude's, unscreened. All electrons are taken to have one mean free path λ, which isn't calculated. Correlations that make electrons heavier are left out.", "These are the figures of the magnetic order that is given, and can change much with that order.", "The remaining notes are on the crystal's structure and ground state.", "r²SCAN can give a metal moments that are too large, or that the real one lacks, and can choose the wrong order."], "caution": "The crystal's structure or ground state is in some doubt; see the notes after the results.", "values": {"plasma_frequency_eV": 2.55, "rms_fermi_velocity_1e5_m_per_s": 3.57, "resistivity_times_mean_free_path_1e-16_ohm_m2": 29.6, "lowest_plasma_frequency_eV": 1.11, "highest_plasma_frequency_eV": 3.02, "resistivity_times_mean_free_path_along_best_axis_1e-16_ohm_m2": 21.5, "resistivity_times_mean_free_path_along_worst_axis_1e-16_ohm_m2": 121, "spin_polarisation_of_current_percent": 37}, "structure": {"cell": {"a": 4.311, "c": 15.37}, "sites": [["Ca", "4e", 0, 0, 0.1751], ["Sc", "4c", 0, 0.5, 0], ["As", "4e", 0, 0, 0.3732]], "relaxed_in": "r²SCAN", "starting_structure": "a calculated one, made by putting other elements into a structure from the Materials Project or the Crystallography Open Database and relaxing it with the learned potential PET-OMat"}, "ground_state": {"method": "r²SCAN", "program": "dft", "energy_above_hull_meV_per_atom": 14, "magnetic_order": "ferromagnetic", "kind_of_order_is_decided_in_this_method": false}, "notes_on_the_results": {"notes": ["The plasma frequency is 3.02 eV in the ab plane and 1.11 along c, with a root mean square of 2.55.", "The resistivity times λ is 21.5 × 10⁻¹⁶ Ω m² in the ab plane and 121 along c, with a harmonic mean of 29.6.", "The mean plasma frequency is 2.11 eV for the majority spin and 1.43 eV for the minority spin, which add in squares. In these sums the two spins have 0.34 and 0.13 states per eV and atom, with root-mean-square velocities of 3.45 and 3.85 × 10⁵ m/s. With one relaxation time, the current's spin polarisation is 37%, in favour of the majority spin.", "The remaining notes are on the crystal's structure and ground state.", "The magnetic order is undecided, since the lowest states are too close to rank with confidence."]}, "run_times": {"this_property": ["r²SCAN single point with band energies, 3 runs (6 atoms, 784 k-points, spin-polarised): from 12 s (bands at 60 k-points) to 22 s (bands at 320 k-points) on 16 vCPUs (AMD EPYC), summing to 52 s.", "BoltzTraP2, band interpolation and Boltzmann transport, 2 runs (6 atoms): 3 s (8 bands, 60 irreducible k-points) and 4 s (9 bands, 161 irreducible k-points) on 4 vCPUs (AMD EPYC).", "Together these used 14 vCPU-minutes."]}}